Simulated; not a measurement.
{"formula": "KNa2CeI6", "space_group": "R3", "property": "electric field gradients and quadrupole couplings", "method": {"name": "r²SCAN+U (U = 1 eV on Ce)", "program": "dft", "known_error": "In our tests on 74 crystals, none a known magnet or with a U, 83 quadrupole couplings lay typically 10% from the measured ones, but small ones can be far off, and in four salts with nearly degenerate d orbitals Fe's Mössbauer splittings were mostly 1.6 to 3 times too large."}, "notes": ["The gradients are for atoms at rest. Vzz is the tensor's principal value of largest size. A coupling is the size of eQVzz/h, for the isotope's tabulated quadrupole moment Q (Stone, IAEA, INDC(NDS)-0833, 2021). A site's number counts its element's sites in the structure's order.", "Spin–orbit coupling is left out, which can move the gradients at and beside Ce and I. In our tests it moved some heavy elements' by next to nothing, and Bi's in Bi₂Se₃ by over half.", "The gradients are those of the magnetic state, whose order, uneven filling of the orbitals or slight distortion can give a site a gradient or an asymmetry that the structure's symmetry forbids. Where it makes a site's atoms differ, the largest is given. An NQR line leaves out the hyperfine field of that order, which would split it.", "The remaining notes are on the crystal's structure and ground state.", "In our tests on UO₂, CeO₂ and CeF₃, the gap in r²SCAN+U was about 1 to 3 eV too narrow (against the measured gaps in Chen and Kaltsoyannis, J. Phys. Chem. C 126, 11426, 2022; Lukens et al., Chemical Science, 2023; and Itoh et al., Journal of Luminescence, 2009).", "r²SCAN+U can choose the wrong magnetic order, or give one to a crystal that really has none."], "caution": "Some of these results are doubtful; see the notes after them.", "structure": {"cell": {"a": 8.172, "c": 22.46}, "sites": [["K", "3a", 0, 0, 0], ["Na", "3a", 0, 0, 0.1906], ["Na", "3a", 0, 0, 0.7009], ["Ce", "3a", 0, 0, 0.5125], ["I", "9b", 0.0026, 0.3428, 0.7727], ["I", "9b", 0.0559, 0.7069, 0.2684]], "relaxed_in": "r²SCAN+U (U = 1 eV on Ce)", "starting_structure": "a calculated one from the Alexandria database"}, "values": {"sites": {"K": {"Vzz_1e21_V_per_m2": 0.33, "asymmetry": 0.0, "isotope": "39K", "quadrupole_coupling_size_MHz": 0.48, "highest_NQR_line_MHz": 0.24}, "Na1": {"Vzz_1e21_V_per_m2": 0.042, "asymmetry": 0.0, "isotope": "23Na", "quadrupole_coupling_size_MHz": 0.107, "highest_NQR_line_MHz": 0.053}, "Na2": {"Vzz_1e21_V_per_m2": -0.035, "asymmetry": 0.0, "isotope": "23Na", "quadrupole_coupling_size_MHz": 0.088, "highest_NQR_line_MHz": 0.044}, "Ce": {"Vzz_1e21_V_per_m2": null}, "I1": {"Vzz_1e21_V_per_m2": 11.7, "asymmetry": 0.87, "Vzz_axis": "towards a neighbouring Ce", "isotope": "127I", "quadrupole_coupling_size_MHz": 194, "highest_NQR_line_MHz": 52.5}, "I2": {"Vzz_1e21_V_per_m2": -9.88, "asymmetry": 0.82, "Vzz_axis": "at 83° to its shortest bond (to Ce)", "isotope": "127I", "quadrupole_coupling_size_MHz": 164, "highest_NQR_line_MHz": 44.8}}}, "ground_state": {"method": "r²SCAN+U", "program": "dft", "energy_above_hull_meV_per_atom": 21, "magnetic_order": "ferromagnetic", "kind_of_order_is_decided_in_this_method": false}, "notes_on_the_results": {"notes": ["In 10²¹ V/m², Vzz comes out as −0.23 (asymmetry 0.00) at Ce. That isn't given as a value, since the f shell may be partly filled, and this calculation can't be relied on for which of its orbitals are filled.", "Where the asymmetry is near 1, Vzz's sign and axis say little.", "The remaining notes are on the crystal's structure and ground state.", "The magnetic order is undecided, since the lowest states are too close to rank with confidence. The spins lie 8.2 Å or more apart and hardly couple, so they would be paramagnetic at all but the lowest temperatures.", "The electrons with a U may settle in several states, and this is the lowest that a search found in this cell."]}, "run_times": {"this_property": ["r²SCAN+U single point with electric field gradients, 2 runs (10 atoms, 98 k-points, spin-polarised): 46 to 87 s each on 16 vCPUs (Intel Xeon).", "r²SCAN+U single point (10 atoms, 98 k-points, spin-polarised): 2.3 min on 16 vCPUs (Intel Xeon).", "Together these used 72 vCPU-minutes."]}}